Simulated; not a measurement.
{"formula": "Ag2Be2F7", "space_group": "C2/m", "property": "orbital make-up of the electronic states", "method": {"name": "r²SCAN, with Löwdin's projections of the states", "program": "our DFT code", "known_error": "In our tests on 61 crystals, our DFT code and VASP agreed within 0.05 eV on a centre and 1 point on a share nine times in ten, but another choice of orbitals often changes a share by 10 to 60% of itself, and typically moves a centre by 0.1 eV, or by 0.3 for an early metal's d and 0.7 for a metal's p."}, "notes": ["Our DFT code projects the states on free atoms' orbitals, made orthogonal by Löwdin's method, and our own script averages over energy, so counts and shares are approximate.", "A shell's centre is the mean energy of the middle 80% of its filled states, over all its element's atoms, and its marks are the means around their 10% and 90% points. Its count includes its share of the bonds, so a formally empty shell has one too.", "What a shell has below the lowest energy that is counted, as in the 2s bands of N, O and F, is left out, so its count can be short.", "Energies are from the valence-band top, and states are counted down to −12 eV. A shell may have gaps between its marks, so its centre is a mean and needn't be a level. Weight in a distant band can pull a mark far out, and the centre too.", "The shares of the highest filled and the lowest empty state are means over any states that are degenerate with them. Those within 0.3 eV can differ, since a flatter band nearby can outweigh that state.", "The rest of the states lies in shells that aren't named, such as most elements' outer s, or in no orbital, as between the atoms. Most metals' empty p shells aren't projected on, so their neighbours' counts and shares take in part of that weight.", "The remaining notes are on the crystal's structure and ground state.", "r²SCAN can choose the wrong magnetic order, or give one to a crystal that really has none."], "caution": "The crystal's structure or ground state is in some doubt; see the notes after the results.", "structure": {"cell": {"a": 7.134, "b": 9.136, "c": 4.452, "beta": 104.9}, "sites": [["Ag", "4g", 0, 0.3008, 0], ["Be", "4i", 0.2007, 0, 0.4195], ["F", "2c", 0, 0, 0.5], ["F", "4i", 0.3636, 0, 0.731], ["F", "8j", 0.2206, 0.1399, 0.238]], "relaxed_in": "r²SCAN", "starting_structure": "a calculated one from the Alexandria database"}, "values": {"filled_shells": {"Ag 4d": {"electrons_per_atom": 9.6, "centre_eV": -1.64, "lower_mark_eV": -4.2, "upper_mark_eV": -0.6}, "F 2p": {"electrons_per_atom": 5.6, "centre_eV": -4.05, "lower_mark_eV": -5.9, "upper_mark_eV": -2.2}}, "shares_within_0.3_eV_of_the_valence_band_top_percent": {"Ag 4d": 74, "F 2p": 23, "the rest": 3}, "shares_within_0.3_eV_of_the_conduction_band_bottom_percent": {"Ag 4d": 69, "F 2p": 30, "the rest": 2}, "shares_of_the_highest_filled_state_percent": {"Ag 4d": 73, "F 2p": 25, "the rest": 2}, "shares_of_the_lowest_empty_state_percent": {"Ag 4d": 70, "F 2p": 28, "the rest": 2}}, "ground_state": {"method": "r²SCAN", "program": "our DFT code", "energy_above_hull_meV_per_atom": 13, "magnetic_order": "antiferromagnetic"}, "notes_on_the_results": {"notes": ["The remaining notes are on the crystal's structure and ground state.", "Without a U, the gap in r²SCAN of a compound with moments on an open d shell can be several times too narrow."]}, "run_times": {"this_property": ["Our DFT code, r²SCAN single point with density of states (22 atoms, 144 k-points, 700-point k-mesh for the density of states, spin-polarised): 45 s on 16 vCPUs (Intel Xeon)."]}}